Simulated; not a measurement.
{"material": "amorphous SiO₂/largely crystalline HfO₂ with an oxide layer of 75% Zr and 25% Y", "family": "dipole layers between amorphous silica and largely crystalline hafnia", "design": {"dopant": "Y", "codopant": "Zr", "share": 75}, "added_cations_1e14_per_cm2": {"Y": 1.81, "Zr": 5.44}, "method": "Learned potentials made this structure. NEP89 quenched the two films, and PET-MAD relaxed them, and then, with every mass set to 25 u, melted the middle of the stack at 5000 K, held it at 3200 K for 4.5 ps, cooled it to 1400 K in 9 ps and then to 100 K, and relaxed it. r²SCAN at 500 eV (PAW, Γ point, dipole correction) then relaxed it for up to 12 steps, towards 0.12 eV/Å. Atoms tagged 0 stayed where the potentials put them, and those tagged 2 moved as one body. The undoped stacks' and crystalline oxides' values were calculated beforehand in the DFT code, with the same PAW files. A threshold shift is the vacuum step of a blank, which is the same stack with a layer of HfO₂, less this stack's.", "check_against_measurements": "This method missed its check: for six elements, differences between mean shifts were 0.32 V off, where 0.25 was allowed and predicting no change gives 0.44. That supports a large change's direction, and not its size. The other quantities are unchecked. Measured with Y alone, in other stacks: −0.14 V for 0.1 nm of its oxide, and −0.22 V for 0.7 nm (Zheng et al., IEEE Transactions on Electron Devices, 2022). No measured shift was compared for Zr.", "limits": "There is no silicon channel, gate metal or fixed charge, and the layer was put at the interface by hand. The potentials have no explicit long-range electrostatics. PET-MAD's energies favour large dipoles more than r²SCAN's do, so it probably exaggerates differences between layers. The slab's free faces can set its gap. The melt's height is fixed by an assumed volume for each oxide, which the added thickness mostly repeats.", "note": "This is one small glass. Its step scatters from glass to glass by 0.6 to 1.2 V, depending on the layer, so only the mean of many is a prediction. A state's shares are as the DFT code divides it among the atoms, and another division would give other shares.", "zero_of_the_shifts": "The blank only adds HfO₂ to HfO₂, which should shift nothing, yet its vacuum step lies 0.26 ± 0.05 V from that of the stack with no layer, for an unknown cause. So the zero of these shifts is unsure by about that much, and those from the blank were mostly more negative than the measured ones. This layer's mean shift is negative from the blank and positive from the stack with no layer, so the calculation doesn't show which way it moves a threshold.", "threshold_shift_of_all_cells_V": {"mean": -0.12, "standard_error": 0.061, "cells": 127, "mean_from_the_stack_with_no_layer": 0.141}, "r2SCAN": {"vacuum_step_hafnia_less_silica_eV": -1.892, "slab_gap_eV": 4.334, "highest_filled_state_shares": {"O": 0.96, "Si": 0.03, "Hf": 0.0, "Zr": 0.0, "Y": 0.0}, "lowest_empty_state_shares": {"O": 0.39, "Si": 0.0, "Hf": 0.57, "Zr": 0.04, "Y": 0.0}, "threshold_shift_V": 0.333, "largest_force_left_eV_per_angstrom": 0.114, "dopants": {"Y": {"effective_coordination_number": 5.62, "oxygen_bond_angstrom": 2.232, "share_of_its_oxygens_on_Si": 0.33, "share_of_its_oxygens_on_Hf": 0.83}, "Zr": {"effective_coordination_number": 5.26, "oxygen_bond_angstrom": 2.082, "share_of_its_oxygens_on_Si": 0.27, "share_of_its_oxygens_on_Hf": 0.83}}, "Si_O_Si_bridges": 42, "oxygens_on_one_Si": 12, "O_O_bonds": 0}, "structure_from_the_learned_potentials": {"cell_angstrom": [10.5, 10.5, 29.0], "elements": "O O Si O O O O Si Si O O Si O O O Si O O Si Si Si O O Si O O O Si O O Si Si O O O O O Si Si O O O Si Si O O Si O O Si O O O O O O O O O Si O Si Si O O O O Si Si O O Si O Hf O Hf O Hf Hf O O Hf Hf O O O O Hf O O O O O O O Hf O Hf O Hf O Hf O O Hf O O Hf O O O Hf O Hf O O O O O Hf O O O Hf O O O O Hf Hf O Hf Hf Hf O O O Hf O O O O O Hf Zr Y Y O O Zr Zr Zr O O O O O O Zr Zr O O O O O O O", "tags": "01110100010100111001001000001100110001001010111011101010000110101111011111221112112122221122211211111212211122222222111112111212122112122221122211111111111111111111111", "positions_angstrom": [[2.293, 9.936, 7.094], [8.073, 1.029, 9.83], [4.969, 9.349, 10.993], [2.693, 4.701, 11.051], [10.026, 10.475, 7.299], [1.041, 8.586, 14.176], [7.614, 9.796, 5.99], [3.198, 8.731, 6.499], [0.568, 2.601, 8.567], [1.164, 3.476, 13.232], [9.346, 1.275, 5.202], [2.843, 1.015, 10.955], [1.461, 1.271, 8.574], [9.196, 4.045, 5.333], [3.348, 4.406, 13.612], [6.438, 6.9, 9.552], [5.052, 9.098, 12.595], [6.15, 9.936, 8.146], [1.002, 10.329, 7.993], [7.612, 5.001, 11.493], [3.392, 6.002, 7.376], [3.493, 7.612, 7.652], [7.222, 4.633, 12.996], [0.441, 7.893, 5.699], [5.853, 1.203, 6.184], [0.282, 7.858, 7.341], [1.754, 5.787, 7.442], [6.083, 5.442, 6.641], [7.953, 7.56, 9.578], [6.028, 0.03, 10.674], [0.398, 6.431, 8.151], [9.341, 2.633, 6.123], [6.384, 5.743, 10.7], [3.298, 2.354, 10.022], [2.081, 8.043, 5.427], [0.166, 2.857, 7.025], [4.703, 9.292, 6.018], [2.955, 3.913, 9.594], [6.062, 10.117, 6.529], [10.09, 9.16, 5.118], [1.28, 6.034, 13.031], [6.029, 2.026, 8.645], [2.111, 4.684, 12.579], [9.2, 10.286, 5.894], [0.965, 9.324, 9.251], [1.491, 3.85, 8.96], [0.812, 9.373, 10.846], [9.614, 5.577, 7.555], [9.801, 8.723, 11.124], [4.838, 6.007, 16.496], [9.991, 2.604, 9.711], [6.267, 6.156, 8.084], [3.022, 8.544, 16.176], [4.55, 5.86, 6.174], [3.596, 10.126, 10.508], [10.116, 6.56, 5.187], [7.469, 5.895, 5.868], [5.995, 3.833, 6.645], [8.076, 2.392, 7.102], [6.587, 0.613, 9.299], [3.27, 1.536, 12.407], [9.087, 5.544, 5.979], [8.751, 2.269, 10.661], [3.85, 4.76, 8.345], [1.748, 8.306, 11.636], [8.852, 6.097, 11.513], [5.344, 8.018, 10.079], [1.778, 7.628, 13.101], [6.465, 2.39, 7.127], [7.87, 3.634, 10.658], [0.095, 6.665, 9.702], [9.283, 7.294, 10.494], [6.507, 4.483, 20.228], [8.069, 0.692, 19.809], [4.68, 0.502, 21.873], [8.172, 1.763, 23.452], [8.755, 0.912, 14.767], [1.277, 0.523, 19.645], [9.736, 7.697, 17.185], [6.418, 2.914, 23.88], [0.926, 7.54, 18.466], [7.999, 10.243, 16.146], [9.918, 4.349, 22.349], [1.278, 0.418, 11.21], [4.679, 5.751, 21.867], [9.924, 0.473, 23.826], [1.168, 0.507, 21.868], [4.674, 7.011, 23.449], [1.039, 1.106, 14.548], [3.287, 7.436, 13.568], [9.927, 8.164, 23.879], [8.175, 8.479, 22.065], [4.676, 8.478, 22.06], [8.535, 2.342, 18.803], [4.847, 2.49, 14.632], [4.672, 1.764, 23.452], [9.92, 10.272, 20.154], [4.639, 0.568, 19.675], [2.889, 9.68, 20.135], [8.077, 5.745, 19.787], [6.253, 1.814, 19.71], [1.169, 1.764, 23.45], [1.775, 10.178, 17.798], [1.168, 3.231, 22.059], [1.171, 7.014, 23.445], [2.816, 4.591, 20.199], [4.823, 9.532, 18.264], [6.524, 3.198, 18.19], [6.428, 0.473, 23.823], [4.671, 3.225, 22.057], [2.921, 5.722, 23.811], [9.924, 9.601, 22.352], [8.167, 5.757, 21.868], [2.92, 4.344, 22.346], [8.169, 3.23, 22.061], [1.163, 5.754, 21.865], [5.768, 4.673, 16.309], [0.696, 2.178, 18.637], [6.38, 7.011, 19.95], [9.885, 3.546, 17.912], [3.11, 7.01, 19.65], [2.922, 8.161, 23.877], [6.476, 9.775, 20.239], [4.732, 5.757, 19.756], [10.045, 9.508, 16.362], [6.422, 5.722, 23.825], [10.132, 3.466, 15.902], [6.422, 8.163, 23.882], [2.818, 2.238, 14.167], [6.427, 9.597, 22.354], [8.18, 0.506, 21.87], [1.5, 9.886, 15.631], [1.324, 5.922, 19.695], [6.42, 4.348, 22.351], [9.97, 4.865, 20.058], [9.919, 2.915, 23.879], [2.922, 0.472, 23.819], [8.173, 7.011, 23.453], [2.92, 2.913, 23.877], [2.966, 1.689, 19.929], [1.139, 4.755, 17.958], [1.174, 8.481, 22.055], [9.918, 5.723, 23.821], [2.925, 9.597, 22.352], [1.467, 4.949, 15.795], [5.495, 4.565, 14.143], [2.828, 3.151, 18.308], [7.804, 10.164, 18.141], [6.926, 1.777, 16.688], [6.641, 8.409, 18.496], [9.941, 2.237, 14.057], [4.518, 8.656, 14.484], [10.478, 6.292, 16.056], [3.414, 0.259, 15.024], [9.233, 2.026, 12.19], [3.221, 5.72, 16.411], [7.763, 8.181, 16.647], [5.286, 6.86, 15.156], [5.118, 1.121, 16.014], [2.962, 8.519, 18.235], [6.092, 9.918, 15.427], [4.483, 1.689, 17.813], [8.066, 4.669, 18.041], [4.75, 4.234, 18.506], [2.378, 3.127, 16.037], [5.066, 6.924, 17.836], [8.662, 7.44, 18.917]]}, "structure_after_r2SCAN": {"cell_angstrom": [10.5, 10.5, 29.0], "elements": "O O Si O O O O Si Si O O Si O O O Si O O Si Si Si O O Si O O O Si O O Si Si O O O O O Si Si O O O Si Si O O Si O O Si O O O O O O O O O Si O Si Si O O O O Si Si O O Si O Hf O Hf O Hf Hf O O Hf Hf O O O O Hf O O O O O O O Hf O Hf O Hf O Hf O O Hf O O Hf O O O Hf O Hf O O O O O Hf O O O Hf O O O O Hf Hf O Hf Hf Hf O O O Hf O O O O O Hf Zr Y Y O O Zr Zr Zr O O O O O O Zr Zr O O O O O O O", "tags": "01110100010100111001001000001100110001001010111011101010000110101111011111221112112122221122211211111212211122222222111112111212122112122221122211111111111111111111111", "positions_angstrom": [[2.293, 9.936, 7.094], [8.084, 1.001, 9.769], [4.968, 9.326, 10.854], [2.887, 4.581, 11.005], [10.026, 10.475, 7.299], [1.251, 8.409, 13.958], [7.614, 9.796, 5.99], [3.198, 8.731, 6.499], [0.568, 2.601, 8.567], [1.257, 3.26, 13.011], [9.346, 1.275, 5.202], [2.914, 0.952, 10.77], [1.461, 1.271, 8.574], [9.196, 4.045, 5.333], [3.312, 4.291, 13.631], [6.501, 6.895, 9.531], [4.98, 9.037, 12.438], [6.15, 9.936, 8.146], [1.002, 10.329, 7.993], [7.692, 4.965, 11.409], [3.392, 6.002, 7.376], [3.493, 7.612, 7.652], [7.362, 4.496, 12.889], [0.441, 7.893, 5.699], [5.853, 1.203, 6.184], [0.282, 7.858, 7.341], [1.754, 5.787, 7.442], [6.083, 5.442, 6.641], [8.019, 7.551, 9.577], [6.029, 0.035, 10.66], [0.398, 6.431, 8.151], [9.341, 2.633, 6.123], [6.444, 5.763, 10.706], [3.366, 2.287, 9.842], [2.081, 8.043, 5.427], [0.166, 2.857, 7.025], [4.703, 9.292, 6.018], [3.009, 3.855, 9.517], [6.062, 10.117, 6.529], [10.09, 9.16, 5.118], [1.325, 5.876, 12.827], [6.029, 2.026, 8.645], [2.174, 4.523, 12.461], [9.2, 10.286, 5.894], [0.936, 9.308, 9.224], [1.504, 3.837, 8.981], [0.903, 9.295, 10.819], [9.614, 5.577, 7.555], [9.903, 8.659, 11.183], [5.099, 5.745, 16.254], [10.018, 2.574, 9.718], [6.267, 6.156, 8.084], [3.214, 8.31, 15.902], [4.55, 5.86, 6.174], [3.627, 10.071, 10.257], [10.116, 6.56, 5.187], [7.469, 5.895, 5.868], [5.995, 3.833, 6.645], [8.076, 2.392, 7.102], [6.584, 0.609, 9.279], [3.462, 1.462, 12.181], [9.087, 5.544, 5.979], [8.725, 2.258, 10.587], [3.85, 4.76, 8.345], [1.903, 8.177, 11.452], [8.922, 6.052, 11.487], [5.392, 8.007, 9.974], [1.947, 7.425, 12.885], [6.465, 2.39, 7.127], [7.875, 3.641, 10.491], [0.144, 6.646, 9.703], [9.342, 7.272, 10.501], [6.78, 4.2, 19.935], [8.338, 0.41, 19.492], [4.955, 0.218, 21.563], [8.447, 1.48, 23.142], [8.981, 0.613, 14.501], [1.534, 0.268, 19.358], [9.971, 7.429, 16.899], [6.693, 2.631, 23.571], [1.168, 7.288, 18.194], [8.191, 9.943, 15.836], [10.193, 4.065, 22.04], [1.384, 0.335, 11.189], [4.954, 5.467, 21.557], [10.2, 0.189, 23.516], [1.443, 0.223, 21.558], [4.949, 6.727, 23.139], [1.196, 0.9, 14.345], [3.446, 7.124, 13.331], [10.202, 7.88, 23.569], [8.45, 8.196, 21.756], [4.952, 8.194, 21.75], [8.788, 2.065, 18.49], [4.997, 2.288, 14.371], [4.948, 1.48, 23.142], [10.186, 9.995, 19.854], [4.909, 0.292, 19.36], [3.152, 9.397, 19.838], [8.331, 5.471, 19.484], [6.524, 1.526, 19.397], [1.444, 1.48, 23.141], [2.007, 9.928, 17.532], [1.444, 2.947, 21.749], [1.446, 6.73, 23.136], [3.095, 4.329, 19.904], [5.071, 9.251, 17.967], [6.791, 2.911, 17.881], [6.703, 0.189, 23.514], [4.947, 2.941, 21.747], [3.196, 5.438, 23.501], [10.2, 9.317, 22.042], [8.442, 5.473, 21.558], [3.195, 4.06, 22.037], [8.444, 2.946, 21.751], [1.438, 5.471, 21.556], [6.007, 4.409, 16.018], [0.956, 1.929, 18.393], [6.654, 6.733, 19.69], [10.153, 3.31, 17.681], [3.378, 6.732, 19.331], [3.197, 7.878, 23.567], [6.747, 9.496, 19.938], [5.004, 5.481, 19.457], [10.258, 9.25, 16.127], [6.698, 5.438, 23.515], [10.338, 3.24, 15.675], [6.697, 7.879, 23.572], [2.954, 1.997, 13.977], [6.702, 9.313, 22.045], [8.455, 0.222, 21.56], [1.673, 9.7, 15.406], [1.596, 5.663, 19.392], [6.696, 4.064, 22.041], [10.232, 4.585, 19.746], [10.194, 2.631, 23.569], [3.197, 0.188, 23.509], [8.448, 6.727, 23.143], [3.196, 2.629, 23.567], [3.241, 1.408, 19.648], [1.408, 4.509, 17.693], [1.449, 8.197, 21.745], [10.193, 5.439, 23.511], [3.2, 9.313, 22.042], [1.768, 4.728, 15.522], [5.571, 4.366, 13.885], [3.093, 2.89, 18.044], [8.041, 9.893, 17.835], [7.158, 1.491, 16.377], [6.904, 8.125, 18.215], [10.072, 2.066, 13.899], [4.646, 8.391, 14.293], [10.769, 6.045, 15.794], [3.575, 0.071, 14.805], [9.164, 2.019, 12.116], [3.48, 5.49, 16.255], [7.988, 7.888, 16.354], [5.474, 6.606, 14.903], [5.336, 0.882, 15.704], [3.199, 8.255, 17.959], [6.264, 9.64, 15.143], [4.74, 1.424, 17.524], [8.319, 4.405, 17.745], [5.031, 3.958, 18.223], [2.554, 2.875, 15.836], [5.371, 6.649, 17.579], [8.906, 7.174, 18.63]]}, "run_times": ["melt and quench of 2 cells with the learned potential PET-MAD, 64 runs (167 atoms): 2,131 to 6,857 s each on 4 vCPUs (AMD EPYC, Intel Xeon).", "r²SCAN relaxation, 127 runs (167 atoms): 118 to 1,053 s each on 16 vCPUs (AMD EPYC, Intel Xeon).", "HSE06 single point, 4 runs (167 atoms): 379 to 1,100 s each on 16 vCPUs (AMD EPYC)."]}